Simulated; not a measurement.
{"formula": "SrRh3", "space_group": "R-3m", "property": "relaxed structure and formation energy", "method": {"name": "r²SCAN", "program": "dft", "known_error": "On alloys and other crystals with few anions or none in our tests, it missed measured formation enthalpies by 0.05 eV per atom and volumes by 1.5% on average. Its competing phases and elements may have used any of our builds. Put on one zero, their energies agreed within 0.13 meV per atom in nine of ten, but about one magnetic run in fifty ended in another state."}, "notes": ["A learned potential took the relaxation's first steps, and DFT finished it. No distortion of lower symmetry was looked for, except any that an order of spins or orbitals brings, so the crystal may be unstable against one.", "The hull is built from a list of measured and predicted phases of these elements, in the same method. Most of those were relaxed by a learned potential and then loosely by DFT, which in a few left the potential's cell as it was.", "In our tests the cohesive energies of 22 transition metals missed by 0.4 eV per atom on average, and a compound carries its elements' errors in proportion.", "The states at the Fermi level are averaged over about 0.1 eV.", "A label such as Sr1 counts that element's sites, in the structure's order.", "The formation energy is relative to fcc Sr (ferromagnetic in r²SCAN, unlike the real metal; the moments lower that metal by about 8 meV per Sr atom) and fcc Rh.", "Our list of phases has no other structure of this formula, so none was compared."], "structure": {"cell": {"a": 5.381, "c": 26.221}, "sites": [["Sr", "3a", 0, 0, 0], ["Sr", "6c", 0, 0, 0.1403], ["Rh", "3b", 0, 0, 0.5], ["Rh", "6c", 0, 0, 0.3312], ["Rh", "18h", 0.1628, 0.8372, 0.4128]], "relaxed_in": "r²SCAN", "before_relaxation": {"source": "a calculated one from the Alexandria database", "space_group": "R-3m", "cell": {"a": 5.429, "c": 26.457}, "sites": [["Sr", "3a", 0, 0, 0], ["Sr", "6c", 0, 0, 0.1402], ["Rh", "3b", 0, 0, 0.5], ["Rh", "6c", 0, 0, 0.3319], ["Rh", "18h", 0.1639, 0.8361, 0.4133]]}}, "values": {"formation_energy_eV_per_atom": -0.177, "energy_above_hull_meV_per_atom": 31, "cohesive_energy_eV_per_atom": 4.71, "band_gap_eV": 0.0, "states_at_fermi_level_per_eV_per_atom": 1.01, "unenhanced_sommerfeld_coefficient_mJ_per_K2_per_mol_of_atoms": 2.38, "density_g_per_cm3": 9.01, "volume_Å3_per_atom": 18.26, "magnetic_order": "none", "dimensions_of_bonding": 3, "is_polar": false, "nearest_neighbours_Å": {"Rh–Rh": 2.58, "Sr–Rh": 3.11}, "neighbours": {"Sr1": "18 Rh (6 at 3.11 and 12 at 3.40 Å) and 2 Sr at 3.68 Å", "Sr2": "12 Rh (6 at 3.13, 3 at 3.18 and 3 at 3.37 Å) and 4 Sr (3 at 3.40 and 1 at 3.68 Å)", "Rh1": "6 Rh at 2.74 Å and 6 Sr at 3.18 Å [icosahedron]", "Rh2": "9 Rh (3 at 2.58, 3 at 2.62 and 3 at 3.11 Å) and 3 Sr at 3.11 Å", "Rh3": "7 Rh at 2.58 to 2.75 Å and 5 Sr (2 at 3.13, 1 at 3.37 and 2 at 3.40 Å) [icosahedron]"}, "lowest_mixture_of_other_formulas": [{"formula": "SrRh2", "space_group": "Fd-3m", "share_of_atoms": 0.75, "formation_energy_eV_per_atom": -0.278, "structure_is_from": "the Materials Project"}, {"formula": "Rh", "share_of_atoms": 0.25}], "energy_above_that_mixture_meV_per_atom": 31}, "notes_on_the_results": {"notes": ["The relaxed crystal is itself among the listed phases, one from Alexandria.", "No lower state came from starting with parallel or opposed spins."]}, "run_times": {"relaxation_and_ground_state": ["The learned potential PET-MAD, first guess at the structure, which DFT may not use (12 atoms): 21 s on 4 vCPUs (Intel Xeon).", "r²SCAN single point, 13 runs (12 atoms): from 16 s (49 k-points, spin-polarised) to 51 s (196 k-points, spin-polarised, light settings) on 4 vCPUs (Intel Xeon), summing to 7.0 min.", "r²SCAN single point, 5 runs (spin-polarised, light settings): from 11 s (24 atoms, 98 k-points) to 45 s (12 atoms, 196 k-points) on 16 vCPUs, summing to 2.2 min.", "r²SCAN relaxation (12 atoms, 196 k-points, 5 steps): 6 s on 16 vCPUs (AMD EPYC).", "r²SCAN single point with band energies (12 atoms, 242 k-points, bands at 98 k-points): 8 s on 16 vCPUs (AMD EPYC).", "Together these used 69 vCPU-minutes."]}}